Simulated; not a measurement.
{"formula": "CsKGa2Br8", "space_group": "R-3", "property": "band gap", "method": {"name": "HSE06, without phonons or spin–orbit coupling, but for the values that name the coupling", "program": "dft"}, "notes": ["The change that spin–orbit coupling makes to the gap is from HSE06 made self-consistent with it."], "structure": {"cell": {"a": 6.998, "c": 29.658}, "sites": [["Cs", "3a", 0, 0, 0], ["K", "3b", 0, 0, 0.5], ["Ga", "6c", 0, 0, 0.2562], ["Br", "6c", 0, 0, 0.3349], ["Br", "18f", -0.0048, 0.3809, 0.4368]], "relaxed_in": "r²SCAN+rVV10", "starting_structure": "a calculated one from the Alexandria database"}, "values": {"band_gap_eV": 4.94, "gap_type": "direct", "valence_top_at": "Γ", "conduction_bottom_at": "Γ", "least_direct_gap_eV": 4.94, "band_gap_with_spin_orbit_eV": 4.78, "least_direct_gap_with_spin_orbit_eV": 4.78}, "ground_state": {"method": "r²SCAN+rVV10", "program": "dft", "energy_above_hull_meV_per_atom": 6, "band_gap_eV": 4.19, "magnetic_order": "none"}, "notes_on_the_results": {"on_the_method": {"known_error": "In our tests on ten ionic halides to which it gave 4 to 6 eV, HSE06 was 1.1 to 2.6 eV narrower than the measured band gap."}}, "run_times": {"this_property": ["HSE06 single point with band energies (12 atoms, 16 k-points, bands at 2 k-points): 13 s on 16 vCPUs (AMD EPYC).", "r²SCAN+SOC single point with band energies (12 atoms, 25 k-points, with a search for the band edges over many further k-points): 14 s on 16 vCPUs (AMD EPYC).", "HSE06+SOC single point (12 atoms, 16 k-points): 45 s on 16 vCPUs (AMD EPYC).", "r²SCAN single point, 2 runs (12 atoms): 5 s (25 k-points) and 8 s (81 k-points) on 4 vCPUs (AMD EPYC).", "r²SCAN single point with band energies (12 atoms, 25 k-points, bands at 50 k-points): 9 s on 16 vCPUs (AMD EPYC).", "r²SCAN single point with band energies (12 atoms, 25 k-points, bands at 3 k-points): 4 s on 4 vCPUs (AMD EPYC).", "Together these used 23 vCPU-minutes."]}}